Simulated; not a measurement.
{"material": "amorphous Sc₀.₇Ge₀.₃O₁.₆₅ on GaN", "family": "amorphous insulators on GaN and silicon carbide", "design": {"channel": "GaN", "host": "Sc", "guest": "Ge", "share": 0.3, "nitrogen": 0}, "what": "one periodic stack of amorphous Sc₀.₇Ge₀.₃O₁.₆₅ and GaN(0001), with two interfaces", "formula": "Ga120Sc30Ge13H18N120O80", "method": "Quenched from the melt with the learned potential PET-MAD, and partly relaxed in r²SCAN with the channel's inner planes held. The barriers use this stack's line-up, HSE06 edges for the channel, and dielectric-dependent PBE0 edges for the vibrating glass. The channel is two mirrored halves, whose backs are capped with hydrogen and face each other across a gap.", "check_against_measurements": {"summary": "Barriers for holes were compared with 18 photoemission values from three groups, mostly of simple oxides on GaN. A change of insulator within one group's values was 0.63 eV off, against 1.03 eV for predicting no change, but among the metal oxides alone it was hardly better than predicting no change. Barriers for electrons failed the same check (1.6 eV off, no better than no change), and oxynitrides, the interface's own dipole and the other properties are unchecked.", "properties": {"barrier for holes": {"bar": "missed, with an error in a change of 0.63 eV, where 0.5 was allowed and predicting no change gives 1.03", "least_change_taken_as_resolved": "0.65 eV"}}, "failed": {"barrier for electrons": "an error in a change of 1.63 eV, against a bar of 0.50 and 1.60 for predicting no change"}}, "known_limit": "Against 12 measured cases on GaN and SiC, ten of this method's conduction edges were within about 0.8 eV, as often high as low. MgO's was about 3 eV too low, and that of an oxide of Al and Ti 1.5 eV too high. So a change in the barrier for electrons between insulators was no better than predicting none.", "caveats": ["By our own rule, a cell is partly crystallised if its cations' strongest Bragg peak is over half a perfect crystal's. Glassy ones have 0.15 to 0.4 of it, and some lie between.", "The hybrid's gaps of these glasses can miss those of real films by about 2 eV either way. Silica's is 9.9 eV against a measured 8.9 (Afanas'ev and Stesmans, 2000), and MgO's barriers on GaN are 2.3 eV for holes and 0.1 for electrons, against a measured 1.2 and 2.8 (Supardan and colleagues, 2019)."], "quench_ps": 13.8, "partly_crystallised": false, "strongest_bragg_peak_of_the_cations": 0.253, "barriers_ev": {"electrons": 2.037, "holes": 0.79}, "r2scan_gap_at_one_k_point_ev": 2.376, "largest_force_left_ev_angstrom": 0.069, "structure_from_learned_potential": {"lattice_angstrom": [[9.567, 5.524, 0.0], [-9.567, 5.524, 0.0], [0.0, 0.0, 46.698]], "sites_fractional": [["Ga", 0.0112, 0.5058, 0.6019], ["Ga", 0.1768, 0.8428, 0.602], ["Ga", 0.0043, 0.0028, 0.5972], ["Ga", 0.1697, 0.3331, 0.5996], ["Ga", 0.3422, 0.6718, 0.6022], ["Ga", 0.3472, 0.1765, 0.6008], ["Ga", 0.5104, 0.5048, 0.6011], ["Ga", 0.6708, 0.8359, 0.6023], ["Ga", 0.5048, 0.0042, 0.6014], ["Ga", 0.6744, 0.3403, 0.6001], ["Ga", 0.8413, 0.6719, 0.6015], ["Ga", 0.8371, 0.1706, 0.5972], ["N", 0.1756, 0.6744, 0.5883], ["N", 0.3409, 0.0067, 0.5871], ["N", 0.1755, 0.17, 0.5869], ["N", 0.3392, 0.5018, 0.5884], ["N", 0.5056, 0.8379, 0.5876], ["N", 0.5096, 0.341, 0.5859], ["N", 0.6751, 0.6722, 0.5873], ["N", 0.8351, 0.001, 0.5861], ["N", 0.6696, 0.1708, 0.5868], ["N", 0.844, 0.5062, 0.5877], ["N", 0.0073, 0.8364, 0.587], ["N", 0.0062, 0.3387, 0.5862], ["Ga", 0.168, 0.668, 0.546], ["Ga", 0.3342, 0.0007, 0.5454], ["Ga", 0.1687, 0.1675, 0.5449], ["Ga", 0.3347, 0.5008, 0.5457], ["Ga", 0.5008, 0.8339, 0.5457], ["Ga", 0.5012, 0.3345, 0.5448], ["Ga", 0.6679, 0.6676, 0.5456], ["Ga", 0.8322, 0.9988, 0.5446], ["Ga", 0.6658, 0.1669, 0.545], ["Ga", 0.8349, 0.501, 0.5456], ["Ga", 0.0009, 0.8327, 0.5451], ["Ga", 0.0011, 0.3349, 0.5446], ["N", 0.0, 0.5, 0.5315], ["N", 0.1667, 0.8333, 0.5315], ["N", 0.0, 0.0, 0.5315], ["N", 0.1667, 0.3333, 0.5315], ["N", 0.3333, 0.6667, 0.5315], ["N", 0.3333, 0.1667, 0.5315], ["N", 0.5, 0.5, 0.5315], ["N", 0.6667, 0.8333, 0.5315], ["N", 0.5, 0.0, 0.5315], ["N", 0.6667, 0.3333, 0.5315], ["N", 0.8333, 0.6667, 0.5315], ["N", 0.8333, 0.1667, 0.5315], ["Ga", 0.0, 0.5, 0.4896], ["Ga", 0.1667, 0.8333, 0.4896], ["Ga", 0.0, 0.0, 0.4896], ["Ga", 0.1667, 0.3333, 0.4896], ["Ga", 0.3333, 0.6667, 0.4896], ["Ga", 0.3333, 0.1667, 0.4896], ["Ga", 0.5, 0.5, 0.4896], ["Ga", 0.6667, 0.8333, 0.4896], ["Ga", 0.5, 0.0, 0.4896], ["Ga", 0.6667, 0.3333, 0.4896], ["Ga", 0.8333, 0.6667, 0.4896], ["Ga", 0.8333, 0.1667, 0.4896], ["N", 0.1667, 0.6667, 0.4759], ["N", 0.3333, 1.0, 0.4759], ["N", 0.1667, 0.1667, 0.4759], ["N", 0.3333, 0.5, 0.4759], ["N", 0.5, 0.8333, 0.4759], ["N", 0.5, 0.3333, 0.4759], ["N", 0.6667, 0.6667, 0.4759], ["N", 0.8333, 1.0, 0.4759], ["N", 0.6667, 0.1667, 0.4759], ["N", 0.8333, 0.5, 0.4759], ["N", 0.0, 0.8333, 0.4759], ["N", 1.0, 0.3333, 0.4759], ["Ga", 0.1667, 0.6667, 0.434], ["Ga", 0.3333, 1.0, 0.434], ["Ga", 0.1667, 0.1667, 0.434], ["Ga", 0.3333, 0.5, 0.434], ["Ga", 0.5, 0.8333, 0.434], ["Ga", 0.5, 0.3333, 0.434], ["Ga", 0.6667, 0.6667, 0.434], ["Ga", 0.8333, 1.0, 0.434], ["Ga", 0.6667, 0.1667, 0.434], ["Ga", 0.8333, 0.5, 0.434], ["Ga", 0.0, 0.8333, 0.434], ["Ga", 1.0, 0.3333, 0.434], ["N", 0.0, 0.5, 0.4203], ["N", 0.1667, 0.8333, 0.4203], ["N", 0.0, 0.0, 0.4203], ["N", 0.1667, 0.3333, 0.4203], ["N", 0.3333, 0.6667, 0.4203], ["N", 0.3333, 0.1667, 0.4203], ["N", 0.5, 0.5, 0.4203], ["N", 0.6667, 0.8333, 0.4203], ["N", 0.5, 0.0, 0.4203], ["N", 0.6667, 0.3333, 0.4203], ["N", 0.8333, 0.6667, 0.4203], ["N", 0.8333, 0.1667, 0.4203], ["Ga", 0.0, 0.5, 0.3784], ["Ga", 0.1667, 0.8333, 0.3784], ["Ga", 0.0, 0.0, 0.3784], ["Ga", 0.1667, 0.3333, 0.3784], ["Ga", 0.3333, 0.6667, 0.3784], ["Ga", 0.3333, 0.1667, 0.3784], ["Ga", 0.5, 0.5, 0.3784], ["Ga", 0.6667, 0.8333, 0.3784], ["Ga", 0.5, 0.0, 0.3784], ["Ga", 0.6667, 0.3333, 0.3784], ["Ga", 0.8333, 0.6667, 0.3784], ["Ga", 0.8333, 0.1667, 0.3784], ["N", 0.1667, 0.6667, 0.3647], ["N", 0.3333, 1.0, 0.3647], ["N", 0.1667, 0.1667, 0.3647], ["N", 0.3333, 0.5, 0.3647], ["N", 0.5, 0.8333, 0.3647], ["N", 0.5, 0.3333, 0.3647], ["N", 0.6667, 0.6667, 0.3647], ["N", 0.8333, 1.0, 0.3647], ["N", 0.6667, 0.1667, 0.3647], ["N", 0.8333, 0.5, 0.3647], ["N", 0.0, 0.8333, 0.3647], ["N", 1.0, 0.3333, 0.3647], ["H", 0.3333, 1.0, 0.3428], ["H", 0.1667, 0.1667, 0.3428], ["H", 0.3333, 0.5, 0.3428], ["H", 0.5, 0.8333, 0.3428], ["H", 0.6667, 0.6667, 0.3428], ["H", 0.6667, 0.1667, 0.3428], ["H", 0.8333, 0.5, 0.3428], ["H", 0.0, 0.8333, 0.3428], ["H", 1.0, 0.3333, 0.3428], ["Ga", 0.9956, 0.4979, 0.0004], ["Ga", 0.1634, 0.8279, 0.9967], ["Ga", 0.9944, 0.9923, 0.0021], ["Ga", 0.1639, 0.3291, 0.0071], ["Ga", 0.3269, 0.6611, 0.9988], ["Ga", 0.3314, 0.1574, 0.9974], ["Ga", 0.4972, 0.4943, 0.0008], ["Ga", 0.6618, 0.8263, 0.0013], ["Ga", 0.5008, 0.9948, 0.9976], ["Ga", 0.664, 0.3286, 0.0002], ["Ga", 0.8301, 0.663, 0.0025], ["Ga", 0.8291, 0.1596, 0.9985], ["N", 0.1639, 0.6635, 0.0134], ["N", 0.3325, 0.9918, 0.0123], ["N", 0.1655, 0.1615, 0.0129], ["N", 0.33, 0.497, 0.0141], ["N", 0.4949, 0.8272, 0.0127], ["N", 0.4942, 0.3251, 0.0134], ["N", 0.6613, 0.6617, 0.0154], ["N", 0.8288, 0.9959, 0.0142], ["N", 0.6647, 0.1614, 0.0132], ["N", 0.8288, 0.4952, 0.0145], ["N", 0.0008, 0.8286, 0.0145], ["N", 0.995, 0.3273, 0.0132], ["Ga", 0.1668, 0.6675, 0.055], ["Ga", 0.3333, 0.9982, 0.0544], ["Ga", 0.1675, 0.1645, 0.0561], ["Ga", 0.3349, 0.502, 0.0563], ["Ga", 0.4991, 0.8332, 0.055], ["Ga", 0.4991, 0.3317, 0.0552], ["Ga", 0.6662, 0.6664, 0.0564], ["Ga", 0.8325, 0.9999, 0.0558], ["Ga", 0.6659, 0.1655, 0.0551], ["Ga", 0.8324, 0.4992, 0.056], ["Ga", 0.0012, 0.8322, 0.0558], ["Ga", 0.9974, 0.3325, 0.0561], ["N", 0.0, 0.5, 0.0693], ["N", 0.1667, 0.8333, 0.0693], ["N", 0.0, 0.0, 0.0693], ["N", 0.1667, 0.3333, 0.0693], ["N", 0.3333, 0.6667, 0.0693], ["N", 0.3333, 0.1667, 0.0693], ["N", 0.5, 0.5, 0.0693], ["N", 0.6667, 0.8333, 0.0693], ["N", 0.5, 0.0, 0.0693], ["N", 0.6667, 0.3333, 0.0693], ["N", 0.8333, 0.6667, 0.0693], ["N", 0.8333, 0.1667, 0.0693], ["Ga", 0.0, 0.5, 0.1112], ["Ga", 0.1667, 0.8333, 0.1112], ["Ga", 0.0, 0.0, 0.1112], ["Ga", 0.1667, 0.3333, 0.1112], ["Ga", 0.3333, 0.6667, 0.1112], ["Ga", 0.3333, 0.1667, 0.1112], ["Ga", 0.5, 0.5, 0.1112], ["Ga", 0.6667, 0.8333, 0.1112], ["Ga", 0.5, 0.0, 0.1112], ["Ga", 0.6667, 0.3333, 0.1112], ["Ga", 0.8333, 0.6667, 0.1112], ["Ga", 0.8333, 0.1667, 0.1112], ["N", 0.1667, 0.6667, 0.1249], ["N", 0.3333, 1.0, 0.1249], ["N", 0.1667, 0.1667, 0.1249], ["N", 0.3333, 0.5, 0.1249], ["N", 0.5, 0.8333, 0.1249], ["N", 0.5, 0.3333, 0.1249], ["N", 0.6667, 0.6667, 0.1249], ["N", 0.8333, 1.0, 0.1249], ["N", 0.6667, 0.1667, 0.1249], ["N", 0.8333, 0.5, 0.1249], ["N", 0.0, 0.8333, 0.1249], ["N", 1.0, 0.3333, 0.1249], ["Ga", 0.1667, 0.6667, 0.1668], ["Ga", 0.3333, 1.0, 0.1668], ["Ga", 0.1667, 0.1667, 0.1668], ["Ga", 0.3333, 0.5, 0.1668], ["Ga", 0.5, 0.8333, 0.1668], ["Ga", 0.5, 0.3333, 0.1668], ["Ga", 0.6667, 0.6667, 0.1668], ["Ga", 0.8333, 1.0, 0.1668], ["Ga", 0.6667, 0.1667, 0.1668], ["Ga", 0.8333, 0.5, 0.1668], ["Ga", 0.0, 0.8333, 0.1668], ["Ga", 1.0, 0.3333, 0.1668], ["N", 0.0, 0.5, 0.1806], ["N", 0.1667, 0.8333, 0.1806], ["N", 0.0, 0.0, 0.1806], ["N", 0.1667, 0.3333, 0.1806], ["N", 0.3333, 0.6667, 0.1806], ["N", 0.3333, 0.1667, 0.1806], ["N", 0.5, 0.5, 0.1806], ["N", 0.6667, 0.8333, 0.1806], ["N", 0.5, 0.0, 0.1806], ["N", 0.6667, 0.3333, 0.1806], ["N", 0.8333, 0.6667, 0.1806], ["N", 0.8333, 0.1667, 0.1806], ["Ga", 0.0, 0.5, 0.2225], ["Ga", 0.1667, 0.8333, 0.2225], ["Ga", 0.0, 0.0, 0.2225], ["Ga", 0.1667, 0.3333, 0.2225], ["Ga", 0.3333, 0.6667, 0.2225], ["Ga", 0.3333, 0.1667, 0.2225], ["Ga", 0.5, 0.5, 0.2225], ["Ga", 0.6667, 0.8333, 0.2225], ["Ga", 0.5, 0.0, 0.2225], ["Ga", 0.6667, 0.3333, 0.2225], ["Ga", 0.8333, 0.6667, 0.2225], ["Ga", 0.8333, 0.1667, 0.2225], ["N", 0.1667, 0.6667, 0.2362], ["N", 0.3333, 1.0, 0.2362], ["N", 0.1667, 0.1667, 0.2362], ["N", 0.3333, 0.5, 0.2362], ["N", 0.5, 0.8333, 0.2362], ["N", 0.5, 0.3333, 0.2362], ["N", 0.6667, 0.6667, 0.2362], ["N", 0.8333, 1.0, 0.2362], ["N", 0.6667, 0.1667, 0.2362], ["N", 0.8333, 0.5, 0.2362], ["N", 0.0, 0.8333, 0.2362], ["N", 1.0, 0.3333, 0.2362], ["H", 0.3333, 1.0, 0.258], ["H", 0.1667, 0.1667, 0.258], ["H", 0.3333, 0.5, 0.258], ["H", 0.5, 0.8333, 0.258], ["H", 0.6667, 0.6667, 0.258], ["H", 0.6667, 0.1667, 0.258], ["H", 0.8333, 0.5, 0.258], ["H", 0.0, 0.8333, 0.258], ["H", 1.0, 0.3333, 0.258], ["O", 0.0334, 0.4946, 0.7332], ["O", 0.8013, 0.666, 0.9638], ["O", 0.7554, 0.2923, 0.7468], ["O", 0.5415, 0.2195, 0.6849], ["Sc", 0.3528, 0.6947, 0.8582], ["O", 0.6335, 0.6261, 0.9151], ["Sc", 0.1965, 0.5089, 0.6632], ["Sc", 0.8732, 0.5141, 0.6648], ["O", 0.0731, 0.6566, 0.7914], ["O", 0.1598, 0.1414, 0.9145], ["O", 0.7725, 0.4463, 0.8075], ["O", 0.8418, 0.167, 0.6371], ["O", 0.0366, 0.4511, 0.9112], ["O", 0.6475, 0.611, 0.8046], ["Sc", 0.9323, 0.7603, 0.7256], ["O", 0.0937, 0.8424, 0.8938], ["Sc", 0.4902, 0.9787, 0.8237], ["Sc", 0.4509, 0.7215, 0.7309], ["O", 0.67, 0.0127, 0.6862], ["O", 0.3985, 0.2072, 0.6391], ["O", 0.6829, 0.1865, 0.9155], ["O", 0.8424, 0.3383, 0.688], ["O", 0.3669, 0.348, 0.7887], ["Ge", 0.6452, 0.8427, 0.8796], ["Sc", 0.8476, 0.3772, 0.9318], ["O", 0.273, 0.7426, 0.901], ["O", 0.7329, 0.7599, 0.8667], ["Sc", 0.4933, 0.2407, 0.8719], ["Ge", 0.1391, 0.6667, 0.7181], ["Sc", 0.7818, 0.9443, 0.7098], ["O", 0.5442, 0.4316, 0.7416], ["O", 0.7966, 0.8113, 0.7431], ["O", 0.1882, 0.0733, 0.6838], ["Sc", 0.3676, 0.9573, 0.7389], ["O", 0.2788, 0.7143, 0.7493], ["O", 0.664, 0.329, 0.9608], ["Sc", 0.6803, 0.6791, 0.6667], ["O", 0.9912, 0.498, 0.9618], ["O", 0.6511, 0.8132, 0.6414], ["Ge", 0.238, 0.2454, 0.6979], ["Sc", 0.4863, 0.1585, 0.9349], ["O", 0.8309, 0.1607, 0.9586], ["O", 0.828, 0.5318, 0.9139], ["O", 0.6762, 0.0794, 0.8012], ["O", 0.9045, 0.8524, 0.9165], ["O", 0.4456, 0.1644, 0.7472], ["O", 0.7184, 0.9558, 0.9099], ["O", 0.2365, 0.228, 0.7355], ["Ge", 0.7275, 0.551, 0.8287], ["O", 0.8654, 0.8261, 0.6897], ["O", 0.6659, 0.8254, 0.9607], ["O", 0.8594, 0.1114, 0.7379], ["O", 0.1901, 0.8882, 0.6409], ["Sc", 0.9944, 0.5422, 0.8278], ["O", 0.5279, 0.3256, 0.9113], ["Ge", 0.2247, 0.2816, 0.8924], ["O", 0.5308, 0.0037, 0.9569], ["Sc", 0.4237, 0.5428, 0.8027], ["Sc", 0.8641, 0.6989, 0.8882], ["O", 0.8808, 0.357, 0.8575], ["O", 0.6901, 0.3506, 0.64], ["O", 0.3484, 0.294, 0.8672], ["Sc", 0.0255, 0.8744, 0.6622], ["O", 0.3545, 0.925, 0.787], ["O", 0.1399, 0.8206, 0.7338], ["O", 0.3796, 0.9238, 0.6962], ["Sc", 0.7624, 0.2599, 0.8228], ["O", 0.4036, 0.3654, 0.6848], ["Sc", 0.701, 0.0966, 0.7595], ["O", 0.9468, 0.1184, 0.6877], ["O", 0.5763, 0.7426, 0.6964], ["O", 0.1513, 0.8122, 0.957], ["O", 0.9459, 0.3754, 0.8], ["O", 0.3284, 0.4505, 0.9078], ["O", 0.4204, 0.5627, 0.8447], ["O", 0.3768, 0.0488, 0.8977], ["O", 0.543, 0.9268, 0.7422], ["O", 0.8947, 0.6483, 0.8453], ["Sc", 0.503, 0.524, 0.8782], ["O", 0.0836, 0.275, 0.8732], ["Ge", 0.5325, 0.356, 0.6611], ["Sc", 0.9059, 0.4699, 0.7674], ["O", 0.4824, 0.7057, 0.8929], ["Ge", 0.8145, 0.8192, 0.9481], ["Ge", 0.037, 0.4027, 0.8758], ["O", 0.9729, 0.9627, 0.9635], ["Sc", 0.6888, 0.1729, 0.665], ["O", 0.5608, 0.1657, 0.8403], ["Ge", 0.3902, 0.2877, 0.7561], ["Sc", 0.9578, 0.2895, 0.7149], ["Sc", 0.3525, 0.0361, 0.6668], ["Ge", 0.2612, 0.8786, 0.8841], ["O", 0.35, 0.6651, 0.6417], ["O", 0.8644, 0.6884, 0.6416], ["O", 0.1563, 0.3532, 0.6957], ["Sc", 0.1559, 0.6483, 0.9369], ["O", 0.4914, 0.496, 0.9622], ["O", 0.0318, 0.5098, 0.6418], ["O", 0.3394, 0.6827, 0.8091], ["O", 0.564, 0.8889, 0.8525], ["O", 0.1365, 0.3091, 0.6398], ["O", 0.8196, 0.5749, 0.7448], ["Sc", 0.65, 0.4877, 0.9379], ["Ge", 0.6878, 0.0546, 0.9357], ["Sc", 0.5036, 0.8446, 0.6677], ["O", 0.3053, 0.8615, 0.8489], ["O", 0.0104, 0.6716, 0.6917], ["Sc", 0.6694, 0.6258, 0.7606], ["O", 0.4909, 0.6347, 0.7626], ["O", 0.3198, 0.1172, 0.9593], ["Sc", 0.4533, 0.6133, 0.9344], ["O", 0.2631, 0.6451, 0.6974], ["O", 0.508, 0.0081, 0.6416], ["O", 0.5499, 0.506, 0.6399], ["O", 0.9917, 0.0109, 0.6372], ["O", 0.1427, 0.5523, 0.8548], ["Ge", 0.2544, 0.742, 0.7862], ["Sc", 0.6505, 0.3561, 0.7206], ["Sc", 0.1194, 0.9687, 0.9319], ["O", 0.3146, 0.6451, 0.9592], ["O", 0.687, 0.4953, 0.6845], ["O", 0.6224, 0.4549, 0.8575], ["Ge", 0.9825, 0.1544, 0.6519]]}, "structure_after_r2scan": {"lattice_angstrom": [[9.567, 5.524, 0.0], [-9.567, 5.524, 0.0], [0.0, 0.0, 46.698]], "sites_fractional": [["Ga", 0.0072, 0.5048, 0.6021], ["Ga", 0.1727, 0.8424, 0.6022], ["Ga", 0.001, 0.0024, 0.5976], ["Ga", 0.1662, 0.3323, 0.6], ["Ga", 0.3383, 0.6705, 0.6023], ["Ga", 0.3439, 0.1759, 0.6006], ["Ga", 0.5071, 0.504, 0.601], ["Ga", 0.6668, 0.8349, 0.6026], ["Ga", 0.5008, 0.0031, 0.6015], ["Ga", 0.6707, 0.3395, 0.6003], ["Ga", 0.8375, 0.6714, 0.6017], ["Ga", 0.8336, 0.1701, 0.5975], ["N", 0.1721, 0.6737, 0.5884], ["N", 0.3376, 0.0059, 0.5871], ["N", 0.1723, 0.1694, 0.587], ["N", 0.3358, 0.5007, 0.5884], ["N", 0.502, 0.8369, 0.5877], ["N", 0.5069, 0.3404, 0.5858], ["N", 0.6718, 0.6719, 0.5873], ["N", 0.832, 0.0007, 0.5863], ["N", 0.6662, 0.1699, 0.5869], ["N", 0.8406, 0.5058, 0.5878], ["N", 0.0038, 0.8364, 0.5871], ["N", 0.0032, 0.3381, 0.5863], ["Ga", 0.1676, 0.668, 0.5462], ["Ga", 0.3338, 0.0005, 0.5456], ["Ga", 0.1683, 0.1675, 0.545], ["Ga", 0.3342, 0.5005, 0.5459], ["Ga", 0.5004, 0.8339, 0.5459], ["Ga", 0.501, 0.3344, 0.5448], ["Ga", 0.6677, 0.6677, 0.5457], ["Ga", 0.8319, 0.9988, 0.5448], ["Ga", 0.6654, 0.1668, 0.5451], ["Ga", 0.8347, 0.5011, 0.5458], ["Ga", 0.0006, 0.8327, 0.5453], ["Ga", 0.0008, 0.3349, 0.5448], ["N", 0.0, 0.5, 0.5315], ["N", 0.1667, 0.8333, 0.5315], ["N", 0.0, 0.0, 0.5315], ["N", 0.1667, 0.3333, 0.5315], ["N", 0.3333, 0.6667, 0.5315], ["N", 0.3333, 0.1667, 0.5315], ["N", 0.5, 0.5, 0.5315], ["N", 0.6667, 0.8333, 0.5315], ["N", 0.5, 0.0, 0.5315], ["N", 0.6667, 0.3333, 0.5315], ["N", 0.8333, 0.6667, 0.5315], ["N", 0.8333, 0.1667, 0.5315], ["Ga", 0.0, 0.5, 0.4896], ["Ga", 0.1667, 0.8333, 0.4896], ["Ga", 0.0, 0.0, 0.4896], ["Ga", 0.1667, 0.3333, 0.4896], ["Ga", 0.3333, 0.6667, 0.4896], ["Ga", 0.3333, 0.1667, 0.4896], ["Ga", 0.5, 0.5, 0.4896], ["Ga", 0.6667, 0.8333, 0.4896], ["Ga", 0.5, 0.0, 0.4896], ["Ga", 0.6667, 0.3333, 0.4896], ["Ga", 0.8333, 0.6667, 0.4896], ["Ga", 0.8333, 0.1667, 0.4896], ["N", 0.1667, 0.6667, 0.4759], ["N", 0.3333, 1.0, 0.4759], ["N", 0.1667, 0.1667, 0.4759], ["N", 0.3333, 0.5, 0.4759], ["N", 0.5, 0.8333, 0.4759], ["N", 0.5, 0.3333, 0.4759], ["N", 0.6667, 0.6667, 0.4759], ["N", 0.8333, 1.0, 0.4759], ["N", 0.6667, 0.1667, 0.4759], ["N", 0.8333, 0.5, 0.4759], ["N", 0.0, 0.8333, 0.4759], ["N", 1.0, 0.3333, 0.4759], ["Ga", 0.1667, 0.6667, 0.434], ["Ga", 0.3333, 1.0, 0.434], ["Ga", 0.1667, 0.1667, 0.434], ["Ga", 0.3333, 0.5, 0.434], ["Ga", 0.5, 0.8333, 0.434], ["Ga", 0.5, 0.3333, 0.434], ["Ga", 0.6667, 0.6667, 0.434], ["Ga", 0.8333, 1.0, 0.434], ["Ga", 0.6667, 0.1667, 0.434], ["Ga", 0.8333, 0.5, 0.434], ["Ga", 0.0, 0.8333, 0.434], ["Ga", 1.0, 0.3333, 0.434], ["N", 0.0, 0.5, 0.4203], ["N", 0.1667, 0.8333, 0.4203], ["N", 0.0, 0.0, 0.4203], ["N", 0.1667, 0.3333, 0.4203], ["N", 0.3333, 0.6667, 0.4203], ["N", 0.3333, 0.1667, 0.4203], ["N", 0.5, 0.5, 0.4203], ["N", 0.6667, 0.8333, 0.4203], ["N", 0.5, 0.0, 0.4203], ["N", 0.6667, 0.3333, 0.4203], ["N", 0.8333, 0.6667, 0.4203], ["N", 0.8333, 0.1667, 0.4203], ["Ga", 0.0, 0.5, 0.3784], ["Ga", 0.1667, 0.8333, 0.3784], ["Ga", 0.0, 0.0, 0.3784], ["Ga", 0.1667, 0.3333, 0.3784], ["Ga", 0.3333, 0.6667, 0.3784], ["Ga", 0.3333, 0.1667, 0.3784], ["Ga", 0.5, 0.5, 0.3784], ["Ga", 0.6667, 0.8333, 0.3784], ["Ga", 0.5, 0.0, 0.3784], ["Ga", 0.6667, 0.3333, 0.3784], ["Ga", 0.8333, 0.6667, 0.3784], ["Ga", 0.8333, 0.1667, 0.3784], ["N", 0.1667, 0.6667, 0.3647], ["N", 0.3333, 1.0, 0.3647], ["N", 0.1667, 0.1667, 0.3647], ["N", 0.3333, 0.5, 0.3647], ["N", 0.5, 0.8333, 0.3647], ["N", 0.5, 0.3333, 0.3647], ["N", 0.6667, 0.6667, 0.3647], ["N", 0.8333, 1.0, 0.3647], ["N", 0.6667, 0.1667, 0.3647], ["N", 0.8333, 0.5, 0.3647], ["N", 0.0, 0.8333, 0.3647], ["N", 1.0, 0.3333, 0.3647], ["H", 0.3333, 1.0, 0.3428], ["H", 0.1667, 0.1667, 0.3428], ["H", 0.3333, 0.5, 0.3428], ["H", 0.5, 0.8333, 0.3428], ["H", 0.6667, 0.6667, 0.3428], ["H", 0.6667, 0.1667, 0.3428], ["H", 0.8333, 0.5, 0.3428], ["H", 0.0, 0.8333, 0.3428], ["H", 1.0, 0.3333, 0.3428], ["Ga", 0.9948, 0.4992, 0.0002], ["Ga", 0.1626, 0.8296, 0.9966], ["Ga", 0.9939, 0.9936, 0.0022], ["Ga", 0.1638, 0.3304, 0.0064], ["Ga", 0.3261, 0.6627, 0.9986], ["Ga", 0.3307, 0.1585, 0.9975], ["Ga", 0.4964, 0.4963, 0.0007], ["Ga", 0.6609, 0.8275, 0.0012], ["Ga", 0.5003, 0.9966, 0.9976], ["Ga", 0.6632, 0.3303, 1.0], ["Ga", 0.8293, 0.6641, 0.0021], ["Ga", 0.8284, 0.1609, 0.9984], ["N", 0.1631, 0.6649, 0.0133], ["N", 0.3323, 0.993, 0.0124], ["N", 0.1649, 0.1627, 0.013], ["N", 0.3293, 0.4985, 0.0141], ["N", 0.4945, 0.8288, 0.0127], ["N", 0.4936, 0.3269, 0.0134], ["N", 0.6611, 0.6632, 0.0154], ["N", 0.828, 0.9971, 0.0142], ["N", 0.6645, 0.1632, 0.0131], ["N", 0.8282, 0.4966, 0.0144], ["N", 0.9999, 0.8295, 0.0144], ["N", 0.9949, 0.3286, 0.0131], ["Ga", 0.1666, 0.6677, 0.0549], ["Ga", 0.3333, 0.9982, 0.0543], ["Ga", 0.1675, 0.1649, 0.0559], ["Ga", 0.3346, 0.502, 0.0561], ["Ga", 0.499, 0.8334, 0.0549], ["Ga", 0.4991, 0.332, 0.055], ["Ga", 0.6662, 0.6666, 0.0562], ["Ga", 0.8322, 0.9999, 0.0557], ["Ga", 0.6658, 0.1658, 0.0549], ["Ga", 0.8323, 0.4995, 0.0558], ["Ga", 0.001, 0.8321, 0.0557], ["Ga", 0.9974, 0.3327, 0.0558], ["N", 0.0, 0.5, 0.0693], ["N", 0.1667, 0.8333, 0.0693], ["N", 0.0, 0.0, 0.0693], ["N", 0.1667, 0.3333, 0.0693], ["N", 0.3333, 0.6667, 0.0693], ["N", 0.3333, 0.1667, 0.0693], ["N", 0.5, 0.5, 0.0693], ["N", 0.6667, 0.8333, 0.0693], ["N", 0.5, 0.0, 0.0693], ["N", 0.6667, 0.3333, 0.0693], ["N", 0.8333, 0.6667, 0.0693], ["N", 0.8333, 0.1667, 0.0693], ["Ga", 0.0, 0.5, 0.1112], ["Ga", 0.1667, 0.8333, 0.1112], ["Ga", 0.0, 0.0, 0.1112], ["Ga", 0.1667, 0.3333, 0.1112], ["Ga", 0.3333, 0.6667, 0.1112], ["Ga", 0.3333, 0.1667, 0.1112], ["Ga", 0.5, 0.5, 0.1112], ["Ga", 0.6667, 0.8333, 0.1112], ["Ga", 0.5, 0.0, 0.1112], ["Ga", 0.6667, 0.3333, 0.1112], ["Ga", 0.8333, 0.6667, 0.1112], ["Ga", 0.8333, 0.1667, 0.1112], ["N", 0.1667, 0.6667, 0.1249], ["N", 0.3333, 1.0, 0.1249], ["N", 0.1667, 0.1667, 0.1249], ["N", 0.3333, 0.5, 0.1249], ["N", 0.5, 0.8333, 0.1249], ["N", 0.5, 0.3333, 0.1249], ["N", 0.6667, 0.6667, 0.1249], ["N", 0.8333, 1.0, 0.1249], ["N", 0.6667, 0.1667, 0.1249], ["N", 0.8333, 0.5, 0.1249], ["N", 0.0, 0.8333, 0.1249], ["N", 1.0, 0.3333, 0.1249], ["Ga", 0.1667, 0.6667, 0.1668], ["Ga", 0.3333, 1.0, 0.1668], ["Ga", 0.1667, 0.1667, 0.1668], ["Ga", 0.3333, 0.5, 0.1668], ["Ga", 0.5, 0.8333, 0.1668], ["Ga", 0.5, 0.3333, 0.1668], ["Ga", 0.6667, 0.6667, 0.1668], ["Ga", 0.8333, 1.0, 0.1668], ["Ga", 0.6667, 0.1667, 0.1668], ["Ga", 0.8333, 0.5, 0.1668], ["Ga", 0.0, 0.8333, 0.1668], ["Ga", 1.0, 0.3333, 0.1668], ["N", 0.0, 0.5, 0.1806], ["N", 0.1667, 0.8333, 0.1806], ["N", 0.0, 0.0, 0.1806], ["N", 0.1667, 0.3333, 0.1806], ["N", 0.3333, 0.6667, 0.1806], ["N", 0.3333, 0.1667, 0.1806], ["N", 0.5, 0.5, 0.1806], ["N", 0.6667, 0.8333, 0.1806], ["N", 0.5, 0.0, 0.1806], ["N", 0.6667, 0.3333, 0.1806], ["N", 0.8333, 0.6667, 0.1806], ["N", 0.8333, 0.1667, 0.1806], ["Ga", 0.0, 0.5, 0.2225], ["Ga", 0.1667, 0.8333, 0.2225], ["Ga", 0.0, 0.0, 0.2225], ["Ga", 0.1667, 0.3333, 0.2225], ["Ga", 0.3333, 0.6667, 0.2225], ["Ga", 0.3333, 0.1667, 0.2225], ["Ga", 0.5, 0.5, 0.2225], ["Ga", 0.6667, 0.8333, 0.2225], ["Ga", 0.5, 0.0, 0.2225], ["Ga", 0.6667, 0.3333, 0.2225], ["Ga", 0.8333, 0.6667, 0.2225], ["Ga", 0.8333, 0.1667, 0.2225], ["N", 0.1667, 0.6667, 0.2362], ["N", 0.3333, 1.0, 0.2362], ["N", 0.1667, 0.1667, 0.2362], ["N", 0.3333, 0.5, 0.2362], ["N", 0.5, 0.8333, 0.2362], ["N", 0.5, 0.3333, 0.2362], ["N", 0.6667, 0.6667, 0.2362], ["N", 0.8333, 1.0, 0.2362], ["N", 0.6667, 0.1667, 0.2362], ["N", 0.8333, 0.5, 0.2362], ["N", 0.0, 0.8333, 0.2362], ["N", 1.0, 0.3333, 0.2362], ["H", 0.3333, 1.0, 0.258], ["H", 0.1667, 0.1667, 0.258], ["H", 0.3333, 0.5, 0.258], ["H", 0.5, 0.8333, 0.258], ["H", 0.6667, 0.6667, 0.258], ["H", 0.6667, 0.1667, 0.258], ["H", 0.8333, 0.5, 0.258], ["H", 0.0, 0.8333, 0.258], ["H", 1.0, 0.3333, 0.258], ["O", 0.0238, 0.4937, 0.7332], ["O", 0.7984, 0.6675, 0.9635], ["O", 0.7499, 0.2916, 0.7466], ["O", 0.5319, 0.2178, 0.6848], ["Sc", 0.3435, 0.6959, 0.858], ["O", 0.628, 0.6278, 0.9146], ["Sc", 0.1879, 0.5076, 0.6637], ["Sc", 0.864, 0.5128, 0.665], ["O", 0.0642, 0.6545, 0.7915], ["O", 0.1507, 0.1473, 0.9169], ["O", 0.7627, 0.448, 0.8081], ["O", 0.8345, 0.1663, 0.6373], ["O", 0.0313, 0.456, 0.9112], ["O", 0.6379, 0.6122, 0.8049], ["Sc", 0.9221, 0.7578, 0.7257], ["O", 0.0866, 0.8465, 0.8938], ["Sc", 0.4778, 0.9801, 0.8236], ["Sc", 0.4399, 0.7178, 0.7313], ["O", 0.6579, 0.0094, 0.6861], ["O", 0.392, 0.2065, 0.6388], ["O", 0.6797, 0.1905, 0.9158], ["O", 0.8295, 0.3367, 0.6887], ["O", 0.3664, 0.3487, 0.7889], ["Ge", 0.6364, 0.8455, 0.8792], ["Sc", 0.843, 0.3828, 0.9315], ["O", 0.2652, 0.7447, 0.9009], ["O", 0.7246, 0.7639, 0.8662], ["Sc", 0.4816, 0.242, 0.8719], ["Ge", 0.1297, 0.6658, 0.7183], ["Sc", 0.7698, 0.941, 0.7099], ["O", 0.5391, 0.4301, 0.7411], ["O", 0.7848, 0.8074, 0.7427], ["O", 0.1802, 0.0743, 0.684], ["Sc", 0.3574, 0.9551, 0.7389], ["O", 0.2688, 0.7121, 0.7496], ["O", 0.6599, 0.3324, 0.9607], ["Sc", 0.6705, 0.6775, 0.667], ["O", 0.9872, 0.5009, 0.9618], ["O", 0.6427, 0.8113, 0.6415], ["Ge", 0.2314, 0.247, 0.698], ["Sc", 0.4825, 0.1606, 0.9348], ["O", 0.8282, 0.1612, 0.9586], ["O", 0.8215, 0.5354, 0.9137], ["O", 0.6626, 0.0816, 0.8014], ["O", 0.8986, 0.8561, 0.9165], ["O", 0.4396, 0.163, 0.747], ["O", 0.7093, 0.9571, 0.9096], ["O", 0.2336, 0.2326, 0.7356], ["Ge", 0.7173, 0.5525, 0.8291], ["O", 0.8551, 0.8239, 0.6895], ["O", 0.6629, 0.8268, 0.9608], ["O", 0.8459, 0.1073, 0.738], ["O", 0.1813, 0.8876, 0.6408], ["Sc", 0.9828, 0.5429, 0.8281], ["O", 0.5211, 0.3263, 0.9115], ["Ge", 0.2149, 0.2842, 0.8939], ["O", 0.529, 0.0073, 0.957], ["Sc", 0.4158, 0.5419, 0.8029], ["Sc", 0.854, 0.7023, 0.8881], ["O", 0.8705, 0.358, 0.8582], ["O", 0.6833, 0.3491, 0.6399], ["O", 0.336, 0.2943, 0.8683], ["Sc", 0.0166, 0.8728, 0.6626], ["O", 0.3432, 0.9242, 0.7867], ["O", 0.1304, 0.8194, 0.7339], ["O", 0.3684, 0.9221, 0.696], ["Sc", 0.7504, 0.2597, 0.8235], ["O", 0.3945, 0.3664, 0.6838], ["Sc", 0.6883, 0.0945, 0.7597], ["O", 0.9349, 0.1176, 0.6879], ["O", 0.5654, 0.7408, 0.6965], ["O", 0.1474, 0.8143, 0.9571], ["O", 0.9322, 0.3743, 0.8007], ["O", 0.3212, 0.4538, 0.9087], ["O", 0.4087, 0.5623, 0.8449], ["O", 0.3676, 0.0503, 0.898], ["O", 0.5331, 0.9244, 0.7418], ["O", 0.884, 0.6497, 0.8456], ["Sc", 0.4918, 0.5244, 0.8782], ["O", 0.0739, 0.2761, 0.8743], ["Ge", 0.5245, 0.3549, 0.6611], ["Sc", 0.8968, 0.4692, 0.7677], ["O", 0.475, 0.7077, 0.8927], ["Ge", 0.8118, 0.8215, 0.9483], ["Ge", 0.0282, 0.4046, 0.8759], ["O", 0.9702, 0.9631, 0.9638], ["Sc", 0.6797, 0.1703, 0.665], ["O", 0.5489, 0.1668, 0.8406], ["Ge", 0.3864, 0.2876, 0.7562], ["Sc", 0.9458, 0.287, 0.7156], ["Sc", 0.3436, 0.0362, 0.6669], ["Ge", 0.253, 0.8805, 0.8841], ["O", 0.3412, 0.6621, 0.6417], ["O", 0.8578, 0.6878, 0.6416], ["O", 0.1461, 0.3513, 0.6959], ["Sc", 0.1513, 0.6503, 0.9369], ["O", 0.4884, 0.5014, 0.9622], ["O", 0.0231, 0.5072, 0.642], ["O", 0.3317, 0.6839, 0.8091], ["O", 0.5534, 0.8907, 0.8524], ["O", 0.1283, 0.308, 0.6399], ["O", 0.8116, 0.5742, 0.7452], ["Sc", 0.6434, 0.4893, 0.9376], ["Ge", 0.6852, 0.0583, 0.9357], ["Sc", 0.4913, 0.8416, 0.6682], ["O", 0.2937, 0.8625, 0.8487], ["O", 0.0009, 0.6702, 0.6918], ["Sc", 0.6602, 0.6234, 0.7608], ["O", 0.4806, 0.6301, 0.7627], ["O", 0.3168, 0.1183, 0.9595], ["Sc", 0.4509, 0.6193, 0.9344], ["O", 0.2538, 0.6444, 0.6973], ["O", 0.4993, 0.0059, 0.6416], ["O", 0.5448, 0.505, 0.6396], ["O", 0.9839, 0.0096, 0.6375], ["O", 0.1332, 0.5525, 0.8546], ["Ge", 0.2452, 0.7414, 0.7864], ["Sc", 0.6458, 0.3544, 0.7201], ["Sc", 0.1151, 0.9708, 0.9317], ["O", 0.3115, 0.6486, 0.9592], ["O", 0.6788, 0.4946, 0.6844], ["O", 0.6108, 0.4558, 0.8576], ["Ge", 0.9748, 0.1532, 0.6524]]}, "definitions": "The barrier for holes is the channel's valence edge less the insulator's, and that for electrons is the insulator's conduction edge less the channel's. By our own rule, the glass's valence edge passes over one filled level for every 20 anions, which in oxides usually puts it 0.2 to 0.7 eV under the highest, and with nitrogen can put it further. Its conduction edge passes over up to as many empty levels that are spread over fewer than ten atoms.", "run_times": ["r²SCAN and HSE06 on the channel's crystal (4 atoms): 11 s on 16 vCPUs (Intel Xeon).", "melt, quench and vibrations of the glass with PET-MAD, 6 runs (106 atoms): 1,790 to 2,184 s each on 4 vCPUs (AMD EPYC).", "r²SCAN relaxation of the glass in the DFT code, 6 runs (106 atoms): 248 to 671 s each on 16 vCPUs (AMD EPYC, Intel Xeon).", "levels of the glass in the DFT code, once with HSE06 and twice with dielectric-dependent PBE0, 6 runs (106 atoms): 254 to 544 s each on 16 vCPUs (AMD EPYC, Intel Xeon).", "melt and quench of the insulator on the channel with PET-MAD, 10 runs (291 atoms): 584 to 1,786 s each on 16 vCPUs (AMD EPYC, Intel Xeon).", "r²SCAN relaxation of the stack in the DFT code, 10 runs (381 atoms): 307 to 1,155 s each on 16 vCPUs (AMD EPYC, Intel Xeon)."]}